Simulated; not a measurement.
{"formula": "Ba8Al10O5(BO3)12", "space_group": "P-1", "property": "point defect", "of": {"defect": "Be on B's site", "site": ["B", "2i", 0.3195, 0.151, 0.0915]}, "method": {"name": "HSE06 supercell at one k-point, with the atoms held where r²SCAN left them after a search in PBEsol, and corrected for its size", "program": "VASP 6.6.1, with our DFT code for the band gap and the permittivities, and pydefect 0.10.1 for the correction", "known_error": "Only two deep acceptors' levels were checked, which were 0.06 and 0.13 eV deeper than measured; it binds localised holes less deeply than our study in r²SCAN, by up to 2 eV in the widest gaps."}, "notes": ["This Be has no valence electron left to give once the defect's charge is −1, so at +1 the further holes are on the host's atoms. Only the nearest neighbours are listed, so longer bonds may be left out.", "The remaining notes are on the crystal's structure and ground state.", "The gap in r²SCAN is typically 20 to 30% too narrow, by our tests."], "caution": "Some of these results are doubtful; see the notes after them.", "values": {"host_band_gap_eV": 6.25, "stable_charges": [1, 0, -1], "further_charges_may_be_stable": true, "transition_levels": [{"charges": "+1/0", "above_valence_band_eV": 0.48, "below_conduction_band_eV": 5.77}, {"charges": "0/-1", "above_valence_band_eV": 1.06, "below_conduction_band_eV": 5.19}]}, "structure": {"cell": {"a": 9.255, "b": 9.823, "c": 11.109, "alpha": 76.17, "beta": 73.37, "gamma": 78.04}, "sites": [["Ba", "2i", 0.2764, 0.448, 0.8558], ["Ba", "2i", 0.2891, 0.5565, 0.443], ["Ba", "2i", 0.2897, 0.072, 0.4465], ["Ba", "2i", 0.3041, 0.9251, 0.8476], ["Al", "2i", 0.0481, 0.1605, 0.0073], ["Al", "2i", 0.0797, 0.292, 0.7068], ["Al", "2i", 0.0839, 0.7888, 0.7035], ["Al", "2i", 0.3696, 0.863, 0.2045], ["Al", "2i", 0.3973, 0.3659, 0.1866], ["B", "2i", 0.0605, 0.9243, 0.3369], ["B", "2i", 0.0685, 0.426, 0.3344], ["B", "2i", 0.3195, 0.151, 0.0915], ["B", "2i", 0.3823, 0.6585, 0.0601], ["B", "2i", 0.401, 0.2154, 0.6562], ["B", "2i", 0.4035, 0.7153, 0.645], ["O", "1a", 0, 0, 0], ["O", "2i", 0.0344, 0.562, 0.3595], ["O", "2i", 0.0372, 0.0622, 0.3529], ["O", "2i", 0.053, 0.6355, 0.6663], ["O", "2i", 0.0594, 0.1353, 0.6659], ["O", "2i", 0.0593, 0.2857, 0.8665], ["O", "2i", 0.0746, 0.7686, 0.8643], ["O", "2i", 0.2041, 0.8472, 0.3304], ["O", "2i", 0.214, 0.3568, 0.3209], ["O", "2i", 0.2408, 0.1173, 0.0185], ["O", "2i", 0.2741, 0.3138, 0.6346], ["O", "2i", 0.2756, 0.8153, 0.6274], ["O", "2i", 0.3243, 0.2898, 0.0887], ["O", "2i", 0.3624, 0.7981, 0.0747], ["O", "2i", 0.3814, 0.554, 0.1672], ["O", "2i", 0.3953, 0.0429, 0.1674], ["O", "2i", 0.4039, 0.6351, 0.939], ["O", "2i", 0.4217, 0.5838, 0.6215], ["O", "2i", 0.4371, 0.0916, 0.6162], ["O", "2i", 0.4831, 0.2482, 0.7308], ["O", "2i", 0.4957, 0.2475, 0.3013]], "relaxed_in": "r²SCAN", "starting_structure": "a calculated one from the Materials Project"}, "ground_state": {"method": "r²SCAN", "program": "our DFT code", "energy_above_hull_meV_per_atom": 0, "magnetic_order": "none"}, "notes_on_the_results": {"notes": ["Charges from +1 to −1 were calculated, in a supercell of 71 atoms whose images lie 9.3 Å apart. There, at one mean-value k-point, away from Γ, VASP relaxed eleven defect structures with PBEsol, and then, with r²SCAN, the best at each charge that the defect held. A relaxation stops, often at its first step in the second functional, once it is predicted to gain under 4 meV more in the first or 8 meV in the second, and that gain is counted. One that runs out of steps may have up to 50 meV left. The size correction (after Kumagai and Oba) uses a static permittivity of 7.8 to 8.7 by axis. Of three sites it is on the one that is lowest at a charge of −1, by 0.10 and 0.29 eV in PBEsol. Its other charges were started only there, and on another site its levels may differ. Of the six sites that B has, only three were calculated.", "VASP then ran HSE06 on three of the defect's structures and on the perfect cell, with the atoms held. Those are the states that were stable in r²SCAN or might become so, and the hybrid hasn't tested any other charge. The valence-band top is the perfect cell's highest level, moved by r²SCAN's step from its k-point to the true top, and the gap of 6.2 eV is HSE06's by our DFT code.", "As the Fermi level rises through the gap, the defect's charge goes from +1 to 0, then −1. (+1/0) lies 0.48 eV above the valence-band top and 5.77 eV below the conduction-band bottom. (0/−1) lies 1.06 eV above the valence-band top and 5.19 eV below the conduction-band bottom.", "Counting from the valence-band top, the study from r²SCAN's energies, in the same gap, has (0/−1) at 1.88 eV. That study's energy at a charge of 0 isn't plain r²SCAN's, whose self-interaction tends to spread a carrier. The trapped hole's energy is taken from its orbital, as calculated in the same structure without that carrier.", "At a charge of −1, it has 3 O at 1.52 to 1.55 Å, where B had 3 O at 1.37 to 1.39 Å. At a charge of 0, with one unpaired electron and 69% of the atoms' spin on one O, it has 3 O at 1.48 to 1.57 Å, where B had 3 O at 1.37 to 1.39 Å. At a charge of +1, it has 3 O at 1.44 to 1.56 Å, where B had 3 O at 1.37 to 1.39 Å, and one O atom has moved 1.0 Å off its site, and two O have formed a bond of 1.55 Å.", "With self-interaction taken out, the study in r²SCAN traps a hole 1.88 eV from the valence-band top, at a charge of 0. Methods can differ by half an eV or more on such a carrier, even on one structure.", "No starting structure put a second hole into the first one's distortion, so a state with two may lie lower than any here, which would deepen its level or add one.", "In the study in r²SCAN, the last hole at a charge of +1 is bound hardly more deeply, if at all, than one that traps itself in the perfect crystal, which gains 1.33 eV with its self-interaction avoided. So it may belong or pass to the host, and that charge may not be stable. HSE06 often makes so wide a gap too narrow, by a few tenths of an eV or, in the widest, by over 2 eV, so levels may lie further from one edge or both than is given, and one just inside the true gap may be missed."]}, "run_times": {"this_property": ["Our DFT code, r²SCAN single point (71 atoms, 12 k-points): 17 s on 16 vCPUs (AMD EPYC).", "Our DFT code, HSE06 single point with band energies (71 atoms, 6 k-points, bands at 3 k-points): 6.1 min on 32 vCPUs (AMD EPYC).", "Our DFT code, r²SCAN single point with band energies (71 atoms, 36 k-points, bands at 4 k-points): 32 s on 16 vCPUs (AMD EPYC).", "Our DFT code, r²SCAN DFPT Γ-point phonons, permittivity and Born charges with their ground state (71 atoms, 12 k-points, further k-points of its own for the field's response): 5.9 min on 16 vCPUs (AMD EPYC).", "pydefect, finite-size charge corrections, 18 runs: 2 to 3 s each on 4 vCPUs (AMD EPYC), summing to 38 s.", "Its runs, timed or not, include those on the perfect crystal, and the semilocal search for the defect's structures."]}}